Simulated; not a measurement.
{"formula": "CuNbO3", "space_group": "P2_1/c", "property": "point defect", "of": {"defect": "Cu vacancy"}, "method": {"name": "r²SCAN supercell at one k-point, searched from several starting structures in PBEsol, corrected for its size, and set against HSE06's band edges", "program": "VASP 6.6.1, with our DFT code for the band edges and the permittivity, and pydefect 0.10.1 for the correction"}, "notes": ["Charges from +1 to −1 were calculated, in a supercell of 80 atoms whose images lie 10.2 Å apart. There, at one mean-value k-point, away from Γ, VASP relaxed eleven defect structures with PBEsol, and then, with r²SCAN, the best at each charge that the defect held. A relaxation stops, often at its first step in the second functional, once it is predicted to gain under 4 meV more in the first or 8 meV in the second, and that gain is counted. One that runs out of steps may have up to 50 meV left. The size correction (after Kumagai and Oba) uses a static permittivity of 35 to 54 by axis. Of two sites it is on the one that is lowest at a charge of −1, by 0.00 eV in PBEsol. Its other charges were started only there, and on another site its levels may differ.", "The remaining notes are on the crystal's structure and ground state.", "A real form can lie above another if it is made at high pressure or temperature. DFT can also misrank two forms, as r²SCAN puts rutile above anatase, and hcp Co above bcc.", "r²SCAN binds monovalent Cu in oxides too weakly against divalent Cu and the metal, by about 0.1 eV for each Cu atom in our test against measurement. So it makes Cu₂O unstable against CuO and Cu, though the real one is stable.", "r²SCAN puts Cu's and Ag's filled d levels too high, so such a compound's gap is typically 0.8 to 1.5 eV too narrow, and can close."], "caution": "Some of these results are doubtful; see the notes after them.", "structure": {"cell": {"a": 5.65, "b": 5.115, "c": 7.685, "beta": 95.35}, "sites": [["Cu", "4e", 0.2403, 0.2303, 0.0025], ["Nb", "4e", 0.2584, 0.732, 0.2815], ["O", "4e", 0.0527, 0.0646, 0.8079], ["O", "4e", 0.247, 0.6215, 0.0056], ["O", "4e", 0.437, 0.0549, 0.1917]], "relaxed_in": "r²SCAN", "starting_structure": "a measured one from the Crystallography Open Database"}, "values": {"host_band_gap_eV": 1.82, "stable_charges": [-1], "further_charges_may_be_stable": true, "transition_levels": [], "formation_energy_with_fermi_level_at_valence_band_top_eV": {"-1": 0.7}, "formation_energy_with_fermi_level_in_mid_gap_eV": -0.21, "growth_for_these_energies": {"favours_the_defect": "most", "chemical_potentials_from_elements_at_0_K_eV": {"Cu": 0.0}, "in_equilibrium_with": ["the phases into which the crystal would decompose, in its place", "elemental Cu"]}}, "ground_state": {"method": "r²SCAN", "program": "our DFT code", "energy_above_hull_meV_per_atom": 73, "magnetic_order": "none"}, "notes_on_the_results": {"notes": ["Aligned by the mean electrostatic potential, HSE06's valence-band top lies 0.89 eV below r²SCAN's, and its conduction-band bottom 0.12 eV above r²SCAN's, whose gap is 0.82 eV with the supercell's settings. Unless it is said below, a deep level stays put while those edges move, so its depth changes by that edge's shift.", "It isn't known whether the defect can turn positive.", "At a charge of −1, its 3 nearest O (at first 1.94 to 2.00 Å away) move about 0.05 Å outwards. At a charge of 0 the defect has the localised hole. 50% of its orbital is on one Cu, with 10% on another Cu nearby. The first Cu's 3 bonds to O, of 1.95 Å, shorten by 0.01 Å.", "These energies put the crystal 73 meV per atom above its competing phases of other formulas, so it is taken as level with them, which narrows the chemical potentials' range or fixes them.", "The following capture's numbers are only for information, and aren't settled, since the energy of one of its two charges isn't. At a charge of 0 the defect can capture an electron from the conduction-band bottom, which frees 1.63 eV. The atoms then move, by 1.6 amu^½ Å in mass-weighted distance, and give 0.23 eV to phonons, so the emission peaks at 1.41 eV. Of that relaxation, 0.14 eV is the correction for the cell's size, mostly for the ions' polarisation beyond it. The motion and its forces are only those within the cell. By the forces that set off that motion, the phonons' mean energy is 49 meV, and so the Huang–Rhys factor is 4.6. That makes the band 0.25 eV wide at half its height in the cold, and 0.29 eV at 300 K. The two states' parabolas cross 2.2 eV up, which is the classical barrier to capture without light. Any error in HSE06's gap passes into these energies.", "A hole traps itself beside it by 0.18 eV, and in the perfect crystal by 0.27 eV, so the defect hardly binds it, and the energy and levels at a charge of 0 aren't counted.", "These numbers aren't settled, and are only for information. With the Fermi level at the valence-band top, the formation energy came out at 3.55 eV at a charge of +1 and 0.52 eV at 0. A localised carrier's energy is from an orbital of the distorted cell without it, and moves with its band edge from r²SCAN to HSE06. Counted from the valence-band top, the runs put the level (0/−1) at 0.18 eV.", "O₂ is taken as no richer than at 1000 K and 1 bar, and all else is at 0 K. With the Fermi level less than 1.12 eV below the conduction-band bottom its energy is below zero, so it would form until it had pushed the Fermi level back. No growth is in equilibrium with so unstable a crystal. Its own atoms' chemical potentials are on average 0.07 eV higher than those that are used, and one element's may be many times that, which would shift the formation energies, but not the levels.", "The remaining notes are on the crystal's structure and ground state.", "The crystal's relaxation began in space group Pc with 20 atoms in the primitive cell, and ended within 0.03 Å of the higher symmetry of space group P2_1/c.", "Another structure of this formula, a measured one (COD 1530352) in space group C2/m, lies 41 meV per atom below the crystal."], "on_the_method": {"known_error": "This sort of defect wasn't checked systematically, but donors' levels deeper than 0.1 eV were 0.4 eV from measured ones on average, and anion vacancies' 0.6 eV; formation energies were 0.5 eV off for Schottky and Frenkel pairs, nearly all in halides, and a like calculation of neutral oxygen vacancies was 0.8 eV off."}}, "run_times": {"this_property": ["Our DFT code, r²SCAN single point (20 atoms, 48 k-points): 16 s on 4 vCPUs (Intel Xeon).", "Our DFT code, r²SCAN single point (20 atoms, 168 k-points): 8 s on 16 vCPUs (AMD EPYC).", "Our DFT code, HSE06 single point with band energies (20 atoms, 72 k-points, bands at 4 k-points): 2.9 min on 16 vCPUs (Intel Xeon).", "Our DFT code, r²SCAN single point with band energies (20 atoms, 80 k-points, bands at 4 k-points): 19 s on 4 vCPUs (Intel Xeon).", "Our DFT code, r²SCAN DFPT Γ-point phonons, permittivity and Born charges with their ground state (20 atoms, 96 k-points, further k-points of its own for the field's response): 1.9 min on 16 vCPUs (AMD EPYC).", "pydefect, finite-size charge corrections, 13 runs: 2 to 4 s each on 4 vCPUs (AMD EPYC), summing to 32 s.", "Its runs, timed or not, include those on the perfect crystal, and any on an element, but not those behind its hull of competing phases."]}}